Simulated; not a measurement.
{"formula": "Sr3Cu9Si2", "space_group": "Immm", "property": "relaxed structure and formation energy", "method": {"name": "r²SCAN", "program": "dft", "known_error": "On alloys and other crystals with few anions or none in our tests, it missed measured formation enthalpies by 0.05 eV per atom and volumes by 1.5% on average. Its competing phases and elements may have used any of our builds. Put on one zero, their energies agreed within 0.13 meV per atom in nine of ten, but about one magnetic run in fifty ended in another state."}, "notes": ["A learned potential took the relaxation's first steps, and DFT finished it. No distortion of lower symmetry was looked for, except any that an order of spins or orbitals brings, so the crystal may be unstable against one.", "The hull is built from a list of measured and predicted phases of these elements, in the same method. Most of those were relaxed by a learned potential and then loosely by DFT, which in a few left the potential's cell as it was.", "In our tests the cohesive energies of 22 transition metals missed by 0.4 eV per atom on average, and a compound carries its elements' errors in proportion.", "The states at the Fermi level are averaged over about 0.1 eV.", "A label such as Sr1 counts that element's sites, in the structure's order.", "The formation energy is relative to fcc Sr (ferromagnetic in r²SCAN, unlike the real metal; the moments lower that metal by about 8 meV per Sr atom), fcc Cu and diamond Si.", "Our list of phases has no other structure of this formula, so none was compared."], "structure": {"cell": {"a": 4.144, "b": 10.191, "c": 12.073}, "sites": [["Sr", "2a", 0, 0, 0], ["Sr", "4i", 0, 0, 0.3059], ["Cu", "2d", 0.5, 0, 0.5], ["Cu", "8l", 0, 0.2878, 0.1024], ["Cu", "8l", 0, 0.291, 0.3069], ["Si", "4h", 0, 0.2387, 0.5]], "relaxed_in": "r²SCAN", "before_relaxation": {"source": "a calculated one from the Alexandria database", "space_group": "Immm", "cell": {"a": 4.177, "b": 10.252, "c": 12.218}, "sites": [["Sr", "2a", 0, 0, 0], ["Sr", "4i", 0, 0, 0.3071], ["Cu", "2d", 0.5, 0, 0.5], ["Cu", "8l", 0, 0.2863, 0.1025], ["Cu", "8l", 0, 0.2949, 0.3073], ["Si", "4h", 0, 0.2383, 0.5]]}}, "values": {"formation_energy_eV_per_atom": -0.12, "energy_above_hull_meV_per_atom": 86, "cohesive_energy_eV_per_atom": 3.68, "band_gap_eV": 0.0, "states_at_fermi_level_per_eV_per_atom": 0.35, "unenhanced_sommerfeld_coefficient_mJ_per_K2_per_mol_of_atoms": 0.83, "density_g_per_cm3": 5.8, "volume_Å3_per_atom": 18.21, "magnetic_order": "none", "dimensions_of_bonding": 3, "is_polar": false, "nearest_neighbours_Å": {"Cu–Si": 2.39, "Cu–Cu": 2.47, "Sr–Cu": 2.97}, "neighbours": {"Sr1": "12 Cu (4 at 3.18 and 8 at 3.78 Å), 4 Si at 3.37 Å and 2 Sr at 3.69 Å", "Sr2": "12 Cu at 2.97 to 3.27 Å, 2 Si at 3.38 Å and 1 Sr at 3.69 Å", "Cu1": "4 Cu at 2.49 Å, 4 Sr at 3.13 Å and 4 Si at 3.20 Å", "Cu2": "2 Si at 2.43 Å, 5 Cu (2 at 2.47, 2 at 2.48 and 1 at 2.49 Å) and 3 Sr (1 at 3.18 and 2 at 3.19 Å)", "Cu3": "1 Si at 2.39 Å, 5 Cu (1 at 2.47, 2 at 2.48 and 2 at 2.62 Å) and 5 Sr (1 at 2.97, 2 at 3.27 and 2 at 3.78 Å)", "Si": "8 Cu (2 at 2.39, 4 at 2.43 and 2 at 3.20 Å) and 4 Sr (2 at 3.37 and 2 at 3.38 Å)"}, "lowest_mixture_of_other_formulas": [{"formula": "Sr2Cu3Si2", "space_group": "R-3m", "share_of_atoms": 0.5, "formation_energy_eV_per_atom": -0.369, "structure_is_from": "our own calculations"}, {"formula": "SrCu13", "space_group": "Fm-3c", "share_of_atoms": 0.3, "formation_energy_eV_per_atom": -0.031, "structure_is_by_analogy": true}, {"formula": "SrCu3", "space_group": "R-3m", "share_of_atoms": 0.2, "formation_energy_eV_per_atom": -0.062, "structure_is_from": "OQMD"}], "energy_above_that_mixture_meV_per_atom": 86}, "notes_on_the_results": {"notes": ["No lower state came from starting with parallel spins."]}, "run_times": {"relaxation_and_ground_state": ["The learned potential PET-MAD, first guess at the structure, which DFT may not use (14 atoms): 12 s on 4 vCPUs (AMD EPYC).", "r²SCAN single point, 2 runs (14 atoms): 20 s (135 k-points, light settings) and 25 s (40 k-points, spin-polarised) on 4 vCPUs (Intel Xeon).", "r²SCAN single point, 3 runs (14 atoms): from 13 s (135 k-points, spin-polarised, light settings) to 15 s (375 k-points) on 16 vCPUs (Intel Xeon), summing to 42 s.", "r²SCAN relaxation, 2 runs (14 atoms, 5 steps): 24 s (135 k-points) and 31 s (375 k-points) on 16 vCPUs (Intel Xeon).", "r²SCAN single point with band energies (14 atoms, 192 k-points, bands at 166 k-points): 31 s on 16 vCPUs (Intel Xeon).", "Together these used 38 vCPU-minutes."]}}